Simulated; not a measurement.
{"formula": "Ca3Ga3N5", "space_group": "P-1", "property": "relaxed structure and formation energy", "method": {"name": "r²SCAN", "program": "dft", "known_error": "On compounds other than oxides and halides in our tests, it missed measured formation enthalpies by 0.06 eV per atom and volumes by 1.6% on average. Its competing phases and elements may have used one too. Put on one zero, their energies agreed within 0.13 meV per atom in nine of ten, but about one magnetic run in fifty ended in another state."}, "notes": ["A learned potential took the relaxation's first steps, and DFT finished it. No distortion of lower symmetry was looked for, except any that an order of spins or orbitals brings, so the crystal may be unstable against one.", "The hull is built from a list of measured and predicted phases of these elements, in the same method. Most of those were relaxed by a learned potential and then loosely by DFT, which in a few left the potential's cell as it was.", "A label such as Ca1 counts that element's sites, in the structure's order.", "The formation energy is relative to fcc Ca, α-Ga and N₂ molecules.", "Our list of phases has no other structure of this formula, so none was compared.", "The relaxed crystal is itself among the listed phases, one from the Materials Project.", "The gap in r²SCAN is typically 20 to 30% too narrow, by our tests."], "values": {"formation_energy_eV_per_atom": -0.846, "energy_above_hull_meV_per_atom": 35, "cohesive_energy_eV_per_atom": 4.36, "band_gap_eV": 2.25, "gap_is_direct": true, "least_direct_gap_eV": 2.25, "density_g_per_cm3": 4.37, "volume_Å3_per_atom": 13.79, "magnetic_order": "none", "dimensions_of_bonding": 3, "is_polar": false, "nearest_neighbours_Å": {"Ga–N": 1.9, "Ca–N": 2.33}, "neighbours": {"Ca1": "7 N at 2.39 to 3.21 Å, 5 Ga at 3.08 to 3.28 Å and 2 Ca at 3.19 Å", "Ca2": "6 N at 2.33 to 2.97 Å and 4 Ga (1 at 2.94, 1 at 3.02 and 2 at 3.03 Å) [1 more N at 3.48 Å]", "Ca3": "5 N (4 at 2.34 to 2.50 and 1 at 3.01 Å) and 1 Ga at 2.91 Å [1 more N at 3.32 Å]", "Ga1": "4 N at 1.93 to 2.01 Å and 2 Ga at 2.64 and 2.69 Å [GaN₄ tetrahedron, angles 94 to 121°]", "Ga2 and Ga3": "4 N at 1.90 to 2.01 Å and 1 Ga at 2.55 to 2.64 Å [GaN₄ tetrahedron, angles 94 to 123°]", "N1": "3 Ga (1 at 1.95, 1 at 1.99 and 1 at 2.01 Å) and 3 Ca (1 at 2.50, 1 at 2.53 and 1 at 2.96 Å)", "N2": "2 Ga at 1.90 and 1.91 Å (119° apart) and 4 Ca (3 at 2.33 to 2.76 and 1 at 3.21 Å)", "N3": "2 Ga at 1.98 and 2.01 Å (79° apart) and 4 Ca (2 at 2.39, 1 at 2.44 and 1 at 2.71 Å)", "N4": "2 Ga at 1.93 and 2.01 Å (84° apart) and 3 Ca (1 at 2.34, 1 at 2.46 and 1 at 2.49 Å)", "N5": "3 Ga (1 at 1.93, 1 at 1.96 and 1 at 1.97 Å) and 4 Ca at 2.61 to 3.01 Å"}, "lowest_mixture_of_other_formulas": [{"formula": "Ca3Ga2N4", "space_group": "C2/c", "share_of_atoms": 0.818, "formation_energy_eV_per_atom": -0.932, "structure_is_from": "the Materials Project"}, {"formula": "GaN", "space_group": "P6_3mc", "share_of_atoms": 0.182, "formation_energy_eV_per_atom": -0.653, "structure_is_from": "the Materials Project"}], "energy_above_that_mixture_meV_per_atom": 35}, "structure": {"cell": {"a": 5.844, "b": 6.858, "c": 8.394, "alpha": 107.43, "beta": 105.77, "gamma": 95.23}, "sites": [["Ca", "2i", 0.155, 0.1401, 0.1964], ["Ca", "2i", 0.1644, 0.3661, 0.8812], ["Ca", "2i", 0.3173, 0.913, 0.6066], ["Ga", "2i", 0.2121, 0.4453, 0.565], ["Ga", "2i", 0.3633, 0.6331, 0.2844], ["Ga", "2i", 0.4054, 0.8124, 0.9692], ["N", "2i", 0.1042, 0.5669, 0.3822], ["N", "2i", 0.2154, 0.7307, 0.0977], ["N", "2i", 0.2576, 0.028, 0.8888], ["N", "2i", 0.3492, 0.1973, 0.5098], ["N", "2i", 0.4717, 0.6026, 0.7834]], "relaxed_in": "r²SCAN", "before_relaxation": {"source": "a calculated one from the Materials Project", "space_group": "P-1", "cell": {"a": 5.91, "b": 6.883, "c": 8.476, "alpha": 107.48, "beta": 105.46, "gamma": 95.17}, "sites": [["Ca", "2i", 0.1553, 0.1374, 0.1969], ["Ca", "2i", 0.1592, 0.3653, 0.8785], ["Ca", "2i", 0.3183, 0.9117, 0.6073], ["Ga", "2i", 0.212, 0.4441, 0.5631], ["Ga", "2i", 0.365, 0.6328, 0.2841], ["Ga", "2i", 0.4059, 0.8114, 0.9689], ["N", "2i", 0.104, 0.5684, 0.3824], ["N", "2i", 0.2155, 0.7286, 0.097], ["N", "2i", 0.2565, 0.0296, 0.8898], ["N", "2i", 0.3496, 0.1948, 0.5092], ["N", "2i", 0.4701, 0.6053, 0.7792]]}}, "notes_on_the_results": {"notes": ["No moments survive from a start with parallel spins.", "The band gap is direct, at Γ."]}, "run_times": {"relaxation_and_ground_state": ["The learned potential PET-MAD, first guess at the structure, which DFT may not use (22 atoms): 17 s on 4 vCPUs (AMD EPYC).", "r²SCAN single point (22 atoms, 36 k-points, spin-polarised): 22 s on 4 vCPUs (AMD EPYC).", "r²SCAN single point (22 atoms, 144 k-points): 13 s on 16 vCPUs (AMD EPYC).", "r²SCAN relaxation (22 atoms, 36 k-points, 6 steps): 16 s on 16 vCPUs (Intel Xeon).", "r²SCAN single point with band energies (22 atoms, 36 k-points, bands at 154 k-points): 34 s on 16 vCPUs (Intel Xeon).", "r²SCAN single point with band energies (22 atoms, 36 k-points, bands at 7 k-points): 3 s on one H100 GPU.", "Together these used 19 vCPU-minutes and 3 s of an H100."]}}